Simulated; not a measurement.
{"formula": "BaSr4Al9", "space_group": "R-3m", "property": "orbital make-up of the electronic states", "method": {"name": "r²SCAN, with Löwdin's projections of the states", "program": "our DFT code", "known_error": "In our tests on 61 crystals, our DFT code and VASP agreed within 0.05 eV on a centre and 1 point on a share nine times in ten, but another choice of orbitals often changes a share by 10 to 60% of itself, and typically moves a centre by 0.1 eV, or by 0.3 for an early metal's d and 0.7 for a metal's p."}, "notes": ["Our DFT code projects the states on free atoms' orbitals, made orthogonal by Löwdin's method, and our own script averages over energy, so counts and shares are approximate.", "A shell's centre is the mean energy of the middle 80% of its filled states, over all its element's atoms, and its marks are the means around their 10% and 90% points. Its count includes its share of the bonds, so a formally empty shell has one too.", "Energies are from the Fermi level, and states are counted down to −17 eV. A shell may have gaps between its marks, so its centre is a mean and needn't be a level. Weight in a distant band can pull a mark far out, and the centre too.", "Densities of states are of both spins, and are converged to about 5%, except beside narrow peaks and in dips. Those at the Fermi level are averaged over about 0.1 eV, so beside a steep edge they take in its tail.", "The rest of the states lies in shells that aren't named, such as most elements' outer s, or in no orbital, as between the atoms. Most metals' empty p shells aren't projected on, so their neighbours' counts and shares take in part of that weight.", "The empty d shells of Ba and Sr are projected on for the shares, and not for the counts.", "The d shells of Ba and Sr are wide enough to take in part of the neighbours' states, so their weight at the Fermi level can be too high.", "These states are calculated without spin–orbit coupling, which would split Ba 5p."], "structure": {"cell": {"a": 5.895, "c": 35.868}, "sites": [["Ba", "3a", 0, 0, 0], ["Sr", "6c", 0, 0, 0.1829], ["Sr", "6c", 0, 0, 0.2822], ["Al", "3b", 0, 0, 0.5], ["Al", "6c", 0, 0, 0.3778], ["Al", "18h", 0.1625, 0.8375, 0.1016]], "relaxed_in": "r²SCAN", "starting_structure": "a calculated one, made by putting other elements into a structure from the Materials Project or the Crystallography Open Database and relaxing it with the learned potential PET-OMat"}, "values": {"filled_shells": {"Ba 5p": {"electrons_per_atom": 6.0, "centre_eV": -14.36, "lower_mark_eV": -14.4, "upper_mark_eV": -14.3}, "Al 3p": {"electrons_per_atom": 2.6, "centre_eV": -2.36, "lower_mark_eV": -6.1, "upper_mark_eV": -0.5}}, "states_at_the_fermi_level_per_eV_per_atom": 0.42, "mean_states_per_eV_per_atom_in_ranges_from_the_fermi_level": {"−1.5 to 0 eV": 0.54, "−0.3 to 0 eV": 0.42, "0 to 0.3 eV": 0.4, "0 to 1.5 eV": 0.41}, "shares_at_the_fermi_level_percent": {"Al 3p": 51, "Sr 4d": 30, "Ba 5d": 7, "the rest": 13}, "states_at_the_fermi_level_per_eV_per_atom_of_its_element": {"Ba 5d": 0.41, "Sr 4d": 0.43, "Al 3p": 0.33}}, "ground_state": {"method": "r²SCAN", "program": "our DFT code", "energy_above_hull_meV_per_atom": 0, "magnetic_order": "none"}, "notes_on_the_results": {"notes": ["Within 1.5 eV of the Fermi level the density of states, per eV and atom and averaged over about 0.1 eV, is highest (0.85) at −1.45 eV. It stays above half of that from −1.98 to −0.63 eV, which reaches beyond those 1.5 eV. Within 1.5 eV of the Fermi level it is lowest (0.28) at +1.05 eV."]}, "run_times": {"this_property": ["Our DFT code, r²SCAN single point with density of states, 2 runs (14 atoms, 7×7×7 k-mesh, 13×13×13 k-mesh for the density of states): 41 to 44 s each on 16 vCPUs (AMD EPYC).", "Of these, the runs added for the analysis of the shells (methods run: r²SCAN) used 11 vCPU-minutes.", "Of these, the runs added for the analysis of the Fermi level (methods run: r²SCAN) used 12 vCPU-minutes.", "A calculation may also rest on runs that weren't added for it."]}}